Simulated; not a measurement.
{"formula": "HfFeIrSn", "space_group": "F-43m", "property": "magnetic ground state among collinear orders", "method": {"name": "r²SCAN", "program": "dft", "known_error": "On metals of V to Ni other than oxides and halides in our tests, it told rightly whether a magnet has a net moment or is an antiferromagnet in 82 of 96, made strong magnets' net moments 14% too large on average, and gave moments to 13 of 22 that have no magnetic order. Its competing phases and elements may have used any of our builds. Put on one zero, their energies agreed within 0.13 meV per atom in nine of ten, but about one magnetic run in fifty ended in another state."}, "notes": ["The moments are spins alone, and a site's is that within a sphere whose radius is about 0.4 of its atom's shortest bond.", "The values with spin–orbit coupling rest on a further run, with no atom moved and the spins started along c. All the others leave it out.", "r²SCAN puts the magnetic metals Cr, Fe and Co too low in energy beside many of their compounds, so one that has been made can seem unstable, most of all where that element is among its competing phases.", "Plain r²SCAN's moments in the antiferromagnetic metals that we tested were about right where the measured ones are large, but 1 to 2 μB too high where those are about 2 μB or less. Plain r²SCAN also gives moments, small or large, to many metals that have no magnetic order."], "caution": "Some of these results are doubtful; see the notes after them.", "values": {"magnetic_order": "antiferromagnetic", "kind_of_order_is_decided_in_this_method": true, "net_moment_μB_per_formula_unit": 0.0, "site_moments_μB": {"Fe": [2.18, -2.18], "Ir": [0.11, -0.11]}, "with_spin_orbit": {"sizes_of_spin_moments_μB": {"Fe": 2.18}}, "without_it_on_the_same_k_points": {"sizes_of_spin_moments_μB": {"Fe": 2.17}}, "list_of_orders": [{"order": "the ground state's order (spins opposed in 2/3 of the Fe–Fe pairs at 4.52 Å and none at 6.39 Å)", "energy_meV_per_magnetic_atom": -161}, {"order": "spins opposed in 2/3 of the Fe–Fe pairs at 4.52 Å and 1/3 at 6.39 Å", "energy_meV_per_magnetic_atom": -111}, {"order": "parallel spins", "energy_meV_per_magnetic_atom": 0}, {"order": "spins opposed in half of the Fe–Fe pairs at 4.52 Å and all at 6.39 Å", "energy_meV_per_magnetic_atom": 22}]}, "structure": {"cell": {"a": 6.401}, "sites": [["Hf", "4a", 0, 0, 0], ["Fe", "4c", 0.25, 0.25, 0.25], ["Ir", "4d", 0.75, 0.75, 0.75], ["Sn", "4b", 0.5, 0.5, 0.5]], "relaxed_in": "r²SCAN", "starting_structure": "a calculated one from the Open Quantum Materials Database"}, "ground_state": {"method": "r²SCAN", "program": "dft", "energy_above_hull_meV_per_atom": 135}, "notes_on_the_results": {"notes": ["By their coarse meshes of k-points, the list's energies can be several meV off.", "Spins are opposed in 2/3 of the Fe–Fe pairs at 4.53 Å and in none at 6.40 Å. The spins form alternating (100) layers, 3.2 Å apart.", "This is the lowest state found from nine collinear starts. The list's distances and energies, per Fe, are from rougher runs with fewer k-points, on the structure relaxed from parallel spins. With the two compared states relaxed and with the full k-points, this state lies 161 meV per Fe below parallel spins. The list leaves out the state without moments, which lies at +635.", "In its magnetic order, a distortion strains the crystal by up to 0.5%, which is averaged out in the structure that is given."]}}